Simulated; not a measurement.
{"formula": "KNa2IrBr6", "space_group": "R3", "property": "spin–orbit splittings at the band edges", "method": {"name": "r²SCAN with spin–orbit coupling", "program": "dft", "known_error": "In our tests on 11 semiconductors with no atom heavier than tellurium, r²SCAN's split-off energies were typically 5% under the measured ones (in Carrier and Wei, arXiv:cond-mat/0403409), while its gaps are usually too narrow, and its spin splittings have had only one test against measurement (Sakano et al., arXiv:1205.3005)."}, "notes": ["The bands, and so the gap, were made self-consistent with spin–orbit coupling, with no atom moved.", "Coordinates of k are in the reciprocal axes of the conventional cell.", "The remaining notes are on the crystal's structure and ground state.", "In our tests on compounds of Rh, Ir, Pd, Pt or Au with oxygen or a halogen, the gap in r²SCAN+rVV10 was typically 30 to 50% narrower than HSE06's, which may itself be too wide.", "With spin–orbit coupling a gap in r²SCAN+rVV10 is usually too narrow, so it needn't be nearer the real one than the gap without."], "caution": "Some of these results are doubtful; see the notes after them.", "values": {"r²SCAN_gap_without_the_coupling_eV": 2.28, "r²SCAN_gap_with_the_coupling_eV": 2.09, "valence_top_at": "near k = (0.22, 0.19, 1.32)", "conduction_bottom_at": "near k = (0.14, 0.36, 0.99)", "valence_spin_splitting_meV": 8, "conduction_spin_splitting_meV": 4, "conduction_spin_splitting_coefficient_α_eV_Å": "under 0.05"}, "structure": {"cell": {"a": 7.203, "c": 19.477}, "sites": [["K", "3a", 0, 0, 0], ["Na", "3a", 0, 0, 0.1879], ["Na", "3a", 0, 0, 0.7055], ["Ir", "3a", 0, 0, 0.513], ["Br", "9b", 0.0478, 0.3763, 0.1063], ["Br", "9b", 0.0659, 0.6858, 0.2562]], "relaxed_in": "r²SCAN+rVV10", "starting_structure": "a calculated one from the Alexandria database"}, "ground_state": {"method": "r²SCAN+rVV10", "program": "dft", "energy_above_hull_meV_per_atom": 75, "magnetic_order": "none"}, "notes_on_the_results": {"notes": ["Without the coupling, the valence edge at the zone-boundary point k = (0, 0.5, 1) has three levels within 390 meV. With it, the second pair of levels there lies 514 meV lower than the first, and the third 770 meV lower. The closest fit to one threefold level has a split-off energy of 578 meV, with the reverse of the coupling's sign in p orbitals. That doesn't count as a value, since levels so far apart may be unrelated, and fit by chance.", "Without the coupling, the conduction edge isn't a threefold level that lies clear of the other bands, so it gets no split-off energy.", "Spins at the valence edge: the band's two branches lie 7.8 meV apart. The edge is a valley away from the k-points at which time reversal makes them meet, so it has no linear coefficient. Of such points the band comes nearest to the edge at the zone-boundary point k = (0, 0.5, 1), 14 meV lower, near which its branches part by 2αk, with α of 0.05 eV Å roughly along [3 0 1], under 0.05 roughly along [2 3 −1], and next to nothing at right angles to both.", "Spins at the conduction edge: the band's two branches lie 3.8 meV apart. The edge lies 0.140 Å⁻¹ from the zone-boundary point k = (0, 0.5, 1), where time reversal makes them meet, and 1.7 meV lower than the band there. Near that point they have no splitting that is linear in k, or one with a coefficient under 0.05 eV Å. The fit gives about 0.032, which is too small to be resolved here."]}, "run_times": {"this_property": ["r²SCAN single point, 2 runs (10 atoms): 13 s (50 k-points) and 16 s (5×5×5 k-mesh) on 4 vCPUs (Intel Xeon).", "r²SCAN single point with band energies, 2 runs (10 atoms, 50 k-points): 12 s (bands at 15 k-points) and 35 s (bands at 41 k-points) on 4 vCPUs (Intel Xeon).", "r²SCAN+SOC single point with band energies (10 atoms, 50 k-points, with a search for the band edges over many further k-points): 13 s on 16 vCPUs (AMD EPYC).", "Together these used 8.5 vCPU-minutes."]}}